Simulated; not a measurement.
{"formula": "Fe(SO4)2", "space_group": "C2/m", "property": "one free layer's structure and bands, and the energy to peel it off the crystal", "method": {"name": "r²SCAN+U+rVV10 (U = 2.5 eV on Fe), with HSE06 for the gap that is marked so", "program": "dft", "known_error": "Layers with moments or a Hubbard U are all but untested against measurement, and in our tests of r²SCAN+rVV10 on others its exfoliation energies lay within the wide scatter of measurements for three crystals and 35% under the one measurement for a fourth, the gaps of 11 monolayers were on average a fifth narrower than tunnelling spectra give on a substrate (which itself narrows them), and the ionisation energies of three dichalcogenides were within 0.15 eV of the usual values on a substrate, so that with the narrow gaps their affinities came out 0.4 to 0.6 eV too large, while wide-gap BN's ionisation energy was 1.5 eV too small. Those tests were all without HSE06."}, "notes": ["Those differ slightly, which adds to the error of any difference between the runs, and can by itself fail a check.", "Here k is in the reciprocal vectors of the layer's cell.", "The layer's gap and levels depend on the Hubbard U, and on the program: in our tests on three such layers, two programs' gaps differed by 0.03 to 0.5 eV.", "The layer's values leave out spin–orbit coupling.", "The free layer keeps the order of spins that it has within the crystal, and no other was tried.", "The shortest contact between the crystal's layers is O–O.", "The layer was relaxed with about 14 Å of vacuum between its images, keeping its symmetry, and wasn't tested for distortions or unstable vibrations. Its cell is converged to about 0.3% by its stress, with any steps made between relaxations in fixed cells.", "The space group and the ground state are the bulk crystal's, as are the sizes of the errors in the later notes, though their warnings about the method hold for the layer too.", "The remaining notes are on the crystal's structure and ground state.", "r²SCAN+U+rVV10 can choose the wrong magnetic order, or give one to a crystal that really has none."], "caution": "Some of these results are doubtful; see the notes after them.", "structure": {"free_layer": {"layer_group_in_its_standard_setting": "c2/m11", "cell": {"a": 4.847, "b": 4.847, "gamma": 113.83}, "columns": ["element", "x", "y", "height_Å", "moment_within_its_sphere_μB"], "atoms": [["Fe", 0.0, 0.0, 0.0, 4.03], ["S", 0.3563, 0.6437, -1.53, 0.0], ["S", 0.6437, 0.3563, 1.53, 0.0], ["O", 0.2836, 0.7164, -2.84, 0.18], ["O", 0.239, 0.3098, -1.368, 0.19], ["O", 0.6902, 0.761, -1.368, 0.19], ["O", 0.2365, 0.7635, -0.412, 0.08], ["O", 0.7635, 0.2365, 0.412, 0.08], ["O", 0.3098, 0.239, 1.368, 0.19], ["O", 0.761, 0.6902, 1.368, 0.19], ["O", 0.7164, 0.2836, 2.84, 0.18]], "relaxed_in": "r²SCAN+U+rVV10 (U = 2.5 eV on Fe)"}, "bulk_crystal": {"cell": {"a": 8.175, "b": 5.27, "c": 6.115, "beta": 90.75}, "sites": [["Fe", "2a", 0, 0, 0], ["S", "4i", 0.3556, 0, 0.7508], ["O", "4i", 0.2343, 0, 0.9279], ["O", "4i", 0.2826, 0, 0.532], ["O", "8j", 0.0391, 0.2724, 0.2248]], "relaxed_in": "r²SCAN+U+rVV10 (U = 2.5 eV on Fe)", "starting_structure": "a calculated one from the Alexandria database"}}, "values": {"exfoliation_energy_meV_per_Å2": 20.9, "exfoliation_energy_meV_per_atom": 41, "layer_band_gap_eV": 0.16, "layer_gap_is_direct": false, "layer_least_direct_gap_within_one_spin_eV": 0.27, "layer_valence_top_at": "Γ", "layer_conduction_bottom_at": "a point near k = (0.19, 0.19)", "layer_band_gap_hse06_eV": 0.38, "layer_ionisation_energy_eV": 9.27, "layer_electron_affinity_eV": 9.11, "layer_magnetic_order": "ferromagnetic", "layer_net_moment_μB_per_formula_unit": 6.0, "layer_thickness_between_outermost_nuclei_Å": 5.68, "layer_strain_when_freed_percent": {"least": -0.6, "greatest": 0.4}, "layer_spacing_in_the_crystal_Å": 6.11, "shortest_contact_between_layers_Å": 2.72}, "ground_state": {"method": "r²SCAN+U+rVV10", "program": "dft", "energy_above_hull_meV_per_atom": 86, "magnetic_order": "ferromagnetic", "kind_of_order_is_decided_in_this_method": false}, "notes_on_the_results": {"notes": ["The crystal's layers may have a better stacking, from which peeling would take more, but the search for it didn't settle.", "Where the edges lie is less sure than the gap, since other valleys may come close.", "In HSE06, by the DFT code, at the same positions and without spin–orbit coupling, the layer's gap is 0.38 eV. That is from a start with the d or f orbitals filled another way, which ends 8 meV per atom below the usual start, with no atom moved. The crystal's gap in HSE06 is zero.", "Its electrons with a Hubbard U keep the orbitals that they fill in the crystal.", "The remaining notes are on the crystal's structure and ground state.", "The crystal's relaxation moved far from the starting structure.", "The crystal's relaxation began in space group P-3m1 with 11 atoms in the primitive cell, and didn't keep that symmetry.", "The magnetic order is undecided, since the lowest states are too close to rank with confidence.", "The crystal comes out as a metal with its U, which suits insulators: a U favours moments, and an order of charges or orbitals that would open a gap can be missed."]}, "run_times": {"this_property": ["r²SCAN+U+rVV10 single point, 10 runs (11 atoms, spin-polarised): from 16 s (49 k-points, cell with vacuum) to 1.8 min (1,584 k-points) on 16 vCPUs (AMD EPYC), summing to 10 min.", "r²SCAN+U+rVV10 relaxation in a fixed cell, 4 runs (11 atoms, 144 k-points, spin-polarised, cell with vacuum): from 56 s (6 steps) to 69 s (7 steps) on 16 vCPUs (AMD EPYC), summing to 4.3 min.", "r²SCAN+U+rVV10 single point with band energies, 2 runs (11 atoms, 49 k-points, spin-polarised, cell with vacuum): 42 s (bands at 101 k-points) and 65 s (bands at 28 k-points) on 16 vCPUs (AMD EPYC).", "HSE06 single point with band energies, 2 runs (11 atoms, spin-polarised): 46 s (21 k-points, bands at 5 k-points) and 62 s (147 k-points, bands at 8 k-points) on 16 vCPUs (AMD EPYC).", "PBEsol+U single point, 4 runs (11 atoms, spin-polarised): from 6 s (18 k-points) to 12 s (9 k-points, cell with vacuum) on 4 vCPUs (AMD EPYC), summing to 32 s.", "PBEsol+U search for the lowest filling of the orbitals, 2 runs (11 atoms, spin-polarised, light settings): 3 s (18 k-points) and 7 s (9 k-points, cell with vacuum) on 4 vCPUs (AMD EPYC).", "HSE06 single point with band energies, 5 runs (11 atoms, spin-polarised): from 6.0 min (147 k-points, bands at 8 k-points) to 9.7 min (147 k-points, bands at 14 k-points) on 16 vCPUs (AMD EPYC), summing to 37 min.", "Together these used 15 vCPU-hours."]}}